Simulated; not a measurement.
{"title": "Diffusion of Rh through Ni₃Si, by Ni vacancies", "series": ["Guests in Ni₃Si, on the Ni site", "Rh in silicides, on a metal's site"], "method": "Plane-wave PAW DFT in our DFT code, in a neutral periodic cell of the ideal crystal, of fixed size, at 0 K, with no zero-point energy or spin–orbit coupling. The learned potential PET-MAD-S 1.6 proposed starting structures, and gives none of the values. r²SCAN relaxed them with quicker settings: a 2×2×2 k-mesh, a smearing of 0.2 eV, coarser grids, larger cores for a host's late metals, and plane waves that fade out around 390 eV. r²SCAN's energies are single points at those structures, on a 7×7×7 mesh (interpolated from a coarser one) with that cutoff at 510 eV and a search for lower electronic and magnetic states, and are extrapolated from a smearing of 0.1 eV to none. PBEsol, RPBE and optB86b-vdW gave single points on the coarse mesh, with spin only where r²SCAN has moments and with those structures stretched to each one's own lattice, and take r²SCAN's correction for the mesh.", "search": "The potential found 8 forms and tried 47 paths between them. r²SCAN then made 9 relaxations, screened the saddles that could matter by single points, and made 5 climbing-image elastic bands, from bent starts. No saddle's vibrations were calculated. The search allows one vacancy, within 4.5 Å of the guest, and at most one host atom on a wrong site, so it leaves out clusters of vacancies. This is diffusion through the perfect lattice, while in a real film grain boundaries are often much faster.", "definitions": "The migration barrier is the highest saddle of the lowest path found on which the guest can travel without end, over the defect's lowest form. The pair has to travel as a whole, so the vacancy must also get round the guest, or leave it and come back. A binding energy is positive where the two attract. The activation energies are the highest saddle over the lone guest on its site, with and without the cost of making the vacancy, and hold at low temperature while few guests are paired. But where a vacancy costs less than the binding energy, most guests on these sites are paired in equilibrium, so the one with equilibrium vacancies counts from the pair, and equals the migration barrier. Clusters aren't allowed for. A guest that prefers another sort of site has to pay that difference too. A removed host atom goes to a reservoir at either of two limits. Each is where the host meets that pure element (face-centred cubic Ni; diamond-cubic Si) or, if that comes first, where the other element's vacancies cost nothing. Each method has its own limits, which are named as in r²SCAN. These are outer bounds, which ignore antisites, the host's other compounds and any that the guest would form. A relaxation volume is by how much the defect would swell a free crystal, and directions are on the conventional cell's three axes.", "known_errors": "Against measurements, the main method's activation energies with equilibrium vacancies, taken at a pure element's chemical potential or midway between the two and not at these records' narrower limits, were 51% off on average (2.25 eV, and at worst 101% too high, for Mo in MoSi₂) for 10 cases in TiC, ZrC, NbC, NiAl, MoSi₂, TiSi₂, CoSi₂ and TiN, and 9 were too high. That misses our mark for the values. The other functionals erred alike. The cell's size and the search's limits explain a part. The rest, which wasn't tested, is probably that real samples are off stoichiometry, and diffuse by clusters of defects or along boundaries. So diffusion in a real film may be many decades faster. The barrier wasn't checked apart from the other terms. In tests, a final mesh 1.6 times as dense moved 9 barriers by 0.01 eV on average (0.4% of their size, and 0.03 eV at most), and 21 vacancies' formation energies by 0.03 eV on average (1.4% of their size, and 0.13 eV at most). Cells of twice the size moved 14 barriers by 0.09 eV on average (3.0% of their size, and 0.39 eV at most), and 12 vacancies' formation energies by 0.07 eV on average (2.3% of their size, and 0.29 eV at most). VASP in our DFT code's place moved 7 barriers by 0.01 eV on average (0.3% of their size, and 0.02 eV at most), and 4 vacancies' formation energies by 0.01 eV on average (0.3% of their size, and 0.02 eV at most). The search can miss a lower path or form. Of 53 routes that a test searched again, twice as hard and with other potentials, 4 ended with a saddle or a resting form over 0.1 eV lower, and 2 with one that much higher, by up to 23% of the barrier. Binding energies are less sure in proportion. The denser mesh moved 7 of them by 0.03 eV on average (9% of their size, and 0.06 eV at most), and the larger cells moved 10 by 0.04 eV (10%, and 0.14 eV at most).", "doubts": ["Some of these results are doubtful; see the notes after them."], "host": {"name": "Ni₃Si", "structure": "Cu₃Au type", "space_group": "Pm-3m (221)", "r²SCAN lattice constants, Å": [3.464, 3.464, 3.464], "r²SCAN bulk modulus, GPa": 240, "supercell": "108 sites, at least 10.39 Å from their images", "formation energy, eV per atom": {"r²SCAN": -0.43, "PBEsol": -0.53, "RPBE": -0.43, "optB86b-vdW": -0.45}, "r²SCAN mean Bader charges, e": {"Ni": -0.16, "Si": 0.47}, "r²SCAN chemical potentials, in eV from the pure elements'": {"Ni-rich": {"Ni": 0.0, "Si": -1.74}, "Si-rich": {"Ni": -0.58, "Si": 0.0}}}, "values": {"migration barrier, eV": {"r²SCAN": 1.16, "PBEsol": 1.2, "RPBE": 1.02, "optB86b-vdW": 1.09}, "vacancy's formation energy, eV": {"against pure Ni": {"r²SCAN": 1.57, "PBEsol": 1.7, "RPBE": 1.43, "optB86b-vdW": 1.56}, "Ni-rich": {"r²SCAN": 1.57, "PBEsol": 1.7, "RPBE": 1.43, "optB86b-vdW": 1.56}, "Si-rich": {"r²SCAN": 0.99, "PBEsol": 1.0, "RPBE": 0.86, "optB86b-vdW": 0.96}}, "activation energy with equilibrium vacancies, eV": {"Ni-rich": {"r²SCAN": 2.63, "PBEsol": 2.83, "RPBE": 2.38, "optB86b-vdW": 2.57}, "Si-rich": {"r²SCAN": 2.05, "PBEsol": 2.12, "RPBE": 1.82, "optB86b-vdW": 1.97}}, "binding energy of the lowest pair, eV": {"r²SCAN": 0.1, "PBEsol": 0.08, "RPBE": 0.07, "optB86b-vdW": 0.07}, "activation energy at a fixed concentration of vacancies, eV": {"r²SCAN": 1.07, "PBEsol": 1.12, "RPBE": 0.95, "optB86b-vdW": 1.01}, "r²SCAN binding energy of a pair 4.24 Å apart, eV": 0.01, "the path's highest hop that moves the guest": {"in which": "the guest moves 2.16 Å", "its top over the lowest pair, eV": {"r²SCAN": 1.13, "PBEsol": 1.09, "RPBE": 0.92, "optB86b-vdW": 0.95}}, "directions": "That barrier is for travel in all three dimensions.", "agreement": "r²SCAN, PBEsol, RPBE and optB86b-vdW put the migration barrier from 1.02 to 1.20 eV, a spread of 16% of r²SCAN's value."}, "rates": {"about": "Each is log₁₀ of a rate in s⁻¹, as ν exp(−E/kT) with that functional's energy. ν is 4.2 THz, the frequency in a sine-shaped well of the limiting hop's r²SCAN height, length and mass. That leaves out the entropy and the number of equivalent hops, which can add two or more decades, and an error of 0.1 eV is 0.75 decades at 400 °C.", "one pair's passages over the highest saddle": {"100 °C": {"r²SCAN": -3.1, "PBEsol": -3.6, "RPBE": -1.2, "optB86b-vdW": -2.1}, "400 °C": {"r²SCAN": 3.9, "PBEsol": 3.6, "RPBE": 5.0, "optB86b-vdW": 4.5}, "800 °C": {"r²SCAN": 7.2, "PBEsol": 7.0, "RPBE": 7.8, "optB86b-vdW": 7.5}}}, "the lowest form, in r²SCAN": {"form": "The guest is on a site of Ni, 0.15 Å from its centre. Empty site: Ni (2.3 Å from the guest).", "guest's nearest atoms' distances, Å": {"Si": [2.4, 2.4, 2.55, 2.55], "Ni": [2.49, 2.49, 2.5, 2.53, 2.54, 2.54, 2.59]}, "guest's Bader charge, e": -0.66, "guest's Bader volume, Å³": 15.4, "guest's moment, μB": 0.05, "relaxation volume, Å³": 1.1, "atoms around the guest (x y z from it, Å)": "Si 1.78 -1.62 -0.07; Si -1.78 -1.62 -0.07; Ni -1.77 0.12 1.75; Ni 1.77 0.12 1.75; Ni 0.00 -1.62 -1.90; Ni 0.00 1.86 1.71; Ni 1.75 0.13 -1.84; Ni -1.75 0.13 -1.84; Si 1.73 1.87 -0.05; Si -1.73 1.87 -0.05; Ni 0.00 1.86 -1.79; Ni 0.00 -3.22 -0.05; Ni 0.00 0.07 3.39; Ni 3.44 0.14 -0.06; Ni -3.44 0.14 -0.06"}, "the highest saddle, in r²SCAN": {"on a hop in which": "an atom of Ni moves 2.36 Å", "that atom's nearest atoms' distances, Å": {"Si": [2.24, 2.24], "Ni": [2.31, 2.31, 2.66, 2.66, 2.74], "Rh": [2.59]}, "guest's nearest atoms' distances, Å": {"Si": [2.47, 2.47, 2.54, 2.54], "Ni": [2.47, 2.49, 2.49, 2.51, 2.53, 2.53, 2.53, 2.59]}, "guest's Bader charge, e": -0.61, "guest's Bader volume, Å³": 14.5, "guest's moment, μB": 0.08, "relaxation volume, Å³": 3.5, "atoms around the guest (x y z from it, Å)": "Si -1.76 1.73 0.02; Si -1.76 -1.73 0.02; Ni 1.77 0.00 1.73; Ni 0.06 1.74 -1.78; Ni 0.06 -1.74 -1.78; Ni -1.74 0.00 -1.80; Ni -0.01 1.76 1.82; Ni -0.01 -1.76 1.82; Ni -1.76 0.00 1.82; Si 1.68 1.90 0.07; Si 1.68 -1.90 0.07; Ni 2.44 0.00 -0.85; Ni 0.08 0.00 -3.44; Ni -3.45 0.00 0.01; Ni -0.03 3.46 0.02; Ni -0.03 -3.47 0.02"}, "path": {"about": "Energies here are r²SCAN's with the quicker settings, over form A, which is the lowest with the final ones. These hops can be repeated without end, and each round advances the guest by 2.0 Å along [1 -1 1] on average.", "forms": {"A": {"energy, eV": 0.0, "form": "The guest is on a site of Ni, 0.15 Å from its centre. Empty site: Ni (2.3 Å from the guest)."}, "B": {"energy, eV": 0.09, "form": "The guest is on a site of Ni, 0.01 Å from its centre. Empty site: Ni (3.5 Å from the guest)."}, "C": {"energy, eV": 0.0, "form": "The guest is on a site of Ni, 0.04 Å from its centre. Empty site: Ni (3.4 Å from the guest)."}}, "hops": [{"from": "A", "to": "B", "in which": "an atom of Ni moves 2.36 Å", "top, eV": 1.19}, {"from": "B", "to": "A", "in which": "an atom of Ni moves 2.36 Å", "top, eV": 1.19}, {"from": "A", "to": "C", "in which": "an atom of Ni moves 2.3 Å", "top, eV": 0.95}, {"from": "C", "to": "A", "in which": "an atom of Ni moves 2.3 Å", "top, eV": 0.95}, {"from": "A", "to": "A", "in which": "the guest moves 2.16 Å", "top, eV": 1.13}]}, "notes_on_the_results": {"doubts": ["A host atom's hop limits the path, and atoms can take wrong sites well under its top. Cycles with two host atoms on wrong sites weren't tried, so the barrier is an upper bound."]}, "run_times": ["r²SCAN relaxation of the perfect supercell, in our DFT code (108 atoms): 38 s on 16 vCPUs (AMD EPYC).", "r²SCAN single points at the full cutoff, on the fine mesh with a search for lower electronic states, and on the coarse mesh, in our DFT code, 10 runs (107 to 108 atoms): 42 to 80 s each on one H100.", "single points in PBEsol, RPBE, optB86b-vdW, in our DFT code, 4 runs (107 to 108 atoms): 24 to 177 s each on one H100.", "relaxations of a reference crystal or molecule in each functional, in our DFT code, 8 runs (1 to 8 atoms): 6 to 20 s each on 8 vCPUs (AMD EPYC).", "a search for forms and paths with the learned potential PET-MAD-S 1.6, which only proposes structures (107 atoms): 1,489 s on 8 vCPUs (AMD EPYC).", "a stretch of the search for the lowest path, which is many r²SCAN relaxations and elastic bands, in our DFT code (107 atoms): 195 s on one H100.", "a search for single sites' forms with the learned potential PET-MAD-S 1.6, which only proposes structures, 2 runs (107 to 108 atoms): 68 to 270 s each on 4 vCPUs (Intel Xeon).", "r²SCAN relaxations of one site, in our DFT code, 2 runs (107 to 108 atoms): 102 to 134 s each on 8 vCPUs (AMD EPYC, AMD EPYC 9755)."]}